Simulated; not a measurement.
{"formula": "CaMgCo2Ge2", "space_group": "P-3m1", "property": "relaxed structure and formation energy", "method": {"name": "r²SCAN", "program": "dft", "known_error": "On magnetic metals in our tests, it missed measured formation enthalpies by 0.08 eV per atom and volumes by 2% on average. Its competing phases and elements may have used any of our builds. Put on one zero, their energies agreed within 0.13 meV per atom in nine of ten, but about one magnetic run in fifty ended in another state."}, "notes": ["A learned potential took the relaxation's first steps, and DFT finished it. No distortion of lower symmetry was looked for, except any that an order of spins or orbitals brings, so the crystal may be unstable against one.", "The hull is built from a list of measured and predicted phases of these elements, in the same method. Most of those were relaxed by a learned potential and then loosely by DFT, which in a few left the potential's cell as it was.", "In our tests the cohesive energies of 22 transition metals missed by 0.4 eV per atom on average, and a compound carries its elements' errors in proportion.", "The states at the Fermi level are averaged over about 0.1 eV.", "Our list of phases has no other structure of this formula, so none was compared.", "r²SCAN puts the magnetic metals Cr, Fe and Co too low in energy beside many of their compounds, so one that has been made can seem unstable, most of all where that element is among its competing phases. In our tests, the formation energies of CoSb, Co₂P, Zr₂Co, HfCo₂, FeGe, FeSi and Cr₃Si lay about 0.1 to 0.2 eV per atom above measured ones, but those of Pt's alloys with Cr or Fe (CrPt₃, FePt, FePt₃ and Fe₃Pt) lay about as far below.", "r²SCAN can give a metal moments that are too large, or that the real one lacks, and can choose the wrong order."], "caution": "Some of these results are doubtful; see the notes after them.", "values": {"formation_energy_eV_per_atom": -0.309, "energy_above_hull_meV_per_atom": 81, "cohesive_energy_eV_per_atom": 3.81, "band_gap_eV": 0.0, "states_at_fermi_level_per_eV_per_atom": 0.47, "unenhanced_sommerfeld_coefficient_mJ_per_K2_per_mol_of_atoms": 1.12, "density_g_per_cm3": 5.29, "volume_Å3_per_atom": 17.15, "magnetic_order": "antiferromagnetic", "kind_of_order_is_decided_in_this_method": true, "net_moment_μB_per_formula_unit": 0.0, "dimensions_of_bonding": 3, "is_polar": false, "nearest_neighbours_Å": {"Co–Ge": 2.44, "Mg–Co": 2.58, "Ca–Ge": 3.11}, "neighbours": {"Ca": "6 Ge at 3.11 Å, 6 Co at 3.46 Å and 2 Mg at 3.47 Å", "Mg": "6 Co at 2.58 Å, 6 Ge at 2.81 Å and 2 Ca at 3.47 Å", "Co": "4 Ge at 2.44 Å, 3 Mg at 2.58 Å, 3 Co at 3.07 Å and 3 Ca at 3.46 Å", "Ge": "4 Co at 2.44 Å, 3 Mg at 2.81 Å and 3 Ca at 3.11 Å"}, "shortest_distances_of_other_pairs_Å": {"Ge–Ge": 3.8}, "lowest_mixture_of_other_formulas": [{"formula": "CaCo2Ge2", "space_group": "I4/mmm", "share_of_atoms": 0.556, "formation_energy_eV_per_atom": -0.398, "structure_is_from": "the Materials Project"}, {"formula": "Mg2Ge", "space_group": "Fm-3m", "share_of_atoms": 0.167, "formation_energy_eV_per_atom": -0.351, "structure_is_from": "the Materials Project"}, {"formula": "CaMgGe", "space_group": "Pnma", "share_of_atoms": 0.167, "formation_energy_eV_per_atom": -0.661, "structure_is_from": "the Materials Project"}, {"formula": "Co", "share_of_atoms": 0.111}], "energy_above_that_mixture_meV_per_atom": 81}, "structure": {"cell": {"a": 4.138, "c": 6.939}, "sites": [["Ca", "1a", 0, 0, 0], ["Mg", "1b", 0, 0, 0.5], ["Co", "2d", "1/3", "2/3", 0.361], ["Ge", "2d", "1/3", "2/3", 0.7133]], "relaxed_in": "r²SCAN", "before_relaxation": {"source": "a calculated one from the Alexandria database", "space_group": "P-3m1", "cell": {"a": 4.138, "c": 6.917}, "sites": [["Ca", "1a", 0, 0, 0], ["Mg", "1b", 0, 0, 0.5], ["Co", "2d", "1/3", "2/3", 0.3659], ["Ge", "2d", "1/3", "2/3", 0.7155]]}}, "notes_on_the_results": {"notes": ["The formation energy is relative to fcc Ca, hcp Mg, ferromagnetic fcc Co (lower in r²SCAN than its usual form) and diamond Ge.", "In its magnetic order, a distortion strains the crystal by up to 0.7% and shifts atoms by up to 0.02 Å, which is averaged out in the structure that is given."]}, "run_times": {"relaxation_and_ground_state": ["The learned potential PET-OMat, first guess at the structure, which DFT may not use (6 atoms): 9 s on 4 vCPUs (AMD EPYC).", "r²SCAN single point, 9 runs: from 8 s (6 atoms, 450 k-points, light settings) to 35 s (6 atoms, 1,152 k-points, spin-polarised) on 4 vCPUs (AMD EPYC), summing to 2.8 min.", "r²SCAN single point, 9 runs (spin-polarised): from 13 s (12 atoms, 288 k-points, light settings) to 47 s (12 atoms, 576 k-points) on 16 vCPUs (AMD EPYC), summing to 3.7 min.", "r²SCAN relaxation, 3 runs (spin-polarised): from 15 s (6 atoms, 450 k-points, 6 steps) to 25 s (12 atoms, 192 k-points, 5 steps) on 16 vCPUs (AMD EPYC), summing to 63 s.", "r²SCAN single point with band energies (12 atoms, 576 k-points, bands at 282 k-points, spin-polarised): 51 s on 16 vCPUs (AMD EPYC).", "Together these used 1.7 vCPU-hours."]}}